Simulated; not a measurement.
{"material": "SrGe on AlN(000-1)", "family": "contacts to nitride semiconductors", "design": {"semiconductor": "AlN", "face": "(000-1)", "contact": "SrGe"}, "name": "SrGe on AlN(000-1)", "semiconductor": "AlN", "semiconductor_face": "(000-1)", "contact": "SrGe", "contact_structure": "relaxed from COD 2311053", "contact_space_group": "Cmcm", "spin": "none, so any magnetic order is left out", "terminating_element": null, "segregated_element": null, "method": "Periodic cells of alternating semiconductor and contact, each with two interfaces and its own orientation of the contact, which takes the strain. The learned potential PET-MAD chose each cell's endings and arrangement. Our DFT code then relaxed all but the semiconductor's middle in r²SCAN (PAW, 480 eV). A barrier joins r²SCAN's Fermi level to the bulk's HSE06 band edges through the electrostatic potential in that middle, with spin–orbit coupling in the valence edge. It is the named face's, and the interface energy is the mean of that face's and the opposite one's. The interface energy is against the bulk semiconductor and the strained contact, whose strain energy is the learned potential's, at the chemical potentials given, which are in the middle of any range that is left free, and against the pure element for any added atoms. That with no reservoir has each cell at the potentials that favour it least, of those that the two crystals allow. A relaxation has settled once its forces are under 0.12 eV/Å and the next step promises under 0.03 eV, or once they are under 0.35 eV/Å and two steps have gained under 0.03 eV.", "check_against_measurements": {"summary": "This method failed its comparison with measurements on such contacts. Against published electron barriers of 13 contacts on GaN and AlN, it was 1.16 eV off (root mean square), though studies of n-type and p-type layers differ by more than that among themselves. Within one study, the difference between two contacts was 1.00 eV off, which is worse than the 0.42 eV of predicting none. AlGaN₂, BN, most compounds and interface energies are unchecked. That comparison came before the search was made to favour stoichiometric faces, and a rerun of most of its cases was still worse than predicting none. The calculated gaps of GaN and AlN are 3.15 and 5.61 eV, against a measured 3.43 (Liu et al., MRS Proceedings) and 6.02 (Physical Review B 82, 075208, 2010). So these values are this method's, and aren't known to be a real contact's.", "properties": {}}, "notes": ["with one cell, the barrier is that of the arrangement found, and another search could give a different one", "on this polar face the barrier is rough, as the potential's slope in the semiconductor's middle is followed in a straight line to the face", "every interface is clean and at 0 K; the search lets the outer 3 to 4 Å of each crystal mix, which for a reactive metal can take up most or all of the contact, as that may be only 11 Å thick", "the search is short and can miss the lowest arrangement, and the barriers have no image lowering or band bending", "the k-mesh is shifted to leave out the zone's centre, so states at a band's very edge aren't sampled; a negative barrier means that the Fermi level lies in the band, and its size is rough", "VASP supplied the band edges' small steps from the k-mesh to the true extrema, and the spin–orbit shift", "in choosing the cells, any more or less N than a stoichiometric face has was priced at whichever end of the semiconductor's range of chemical potentials favours it least", "the search could add or remove outer atoms, so the element that meets the contact needn't be the one that usually ends this face"], "electron_barrier_eV": 3.4, "hole_barrier_eV": 2.21, "hse06_band_gap_eV": 5.61, "interface_energy_J_per_m2": 1.57, "interface_energy_with_no_reservoir_J_per_m2": 1.88, "values_are": "means over the cells", "cells_without_a_result": 0, "barrier_standard_error_eV": 0.27, "barrier_standard_error_is": "from the 0.27 eV by which such a contact's cells usually scatter", "chemical_potentials_against_the_elements_eV": {"Al": -1.63, "N": -1.63, "Sr": -0.73, "Ge": -0.73}, "cells": [{"contact_face": "(010)", "contact_strains_percent": [-3.6, -3.6], "area_angstrom2": 75.2, "formula": "Al81Ge21N81Sr25", "electron_barrier_eV": 3.4, "hole_barrier_eV": 2.21, "interface_energy_J_per_m2": 1.57, "rough_electron_barrier_at_the_opposite_face_eV": 1.66, "k_mesh": [4, 4, 1], "largest_force_eV_per_angstrom": 0.054, "relaxation_settled": true, "thickest_mixed_layer_angstrom": 0.0, "contact_atoms": 46, "contact_atoms_over_3.6_angstrom_from_the_semiconductors": 33, "structure_from_the_learned_potential": {"lattice_angstrom": [[9.318, 0.0, 0.0], [4.659, 8.069, 0.0], [-0.988, -2.367, 41.238]], "species": ["Sr", "Sr", "Sr", "Sr", "Ge", "Ge", "Ge", "Ge", "Al", "Al", "Al", "Al", "Al", "Al", "Al", "Al", "Al", "N", "N", "N", "N", "N", "N", "N", "N", "N", "Al", "Al", "Al", "Al", "Al", "Al", "Al", "Al", "Al", "N", "N", "N", "N", "N", "N", "N", "N", "N", "Al", "Al", "Al", "Al", "Al", "Al", "Al", "Al", "Al", "N", "N", "N", "N", "N", "N", "N", "N", "N", "Al", "Al", "Al", "Al", "Al", "Al", "Al", "Al", "Al", "N", "N", "N", "N", "N", "N", "N", "N", "N", "Al", "Al", "Al", "Al", "Al", "Al", "Al", "Al", "Al", "N", "N", "N", "N", "N", "N", "N", "N", "N", "Al", "Al", "Al", "Al", "Al", "Al", "Al", "Al", "Al", "N", "N", "N", "N", "N", "N", "N", "N", "N", "Al", "Al", "Al", "Al", "Al", "Al", "Al", "Al", "Al", "N", "N", "N", "N", "N", "N", "N", "N", "N", "Al", "Al", "Al", "Al", "Al", "Al", "Al", "Al", "Al", "N", "N", "N", "N", "N", "N", "N", "N", "N", "Al", "Al", "Al", "Al", "Al", "Al", "Al", "Al", "Al", "N", "N", "N", "N", "N", "N", "N", "N", "N", "Sr", "Sr", "Sr", "Sr", "Sr", "Ge", "Sr", "Sr", "Sr", "Sr", "Ge", "Ge", "Ge", "Ge", "Ge", "Ge", "Ge", "Ge", "Sr", "Sr", "Sr", "Sr", "Sr", "Sr", "Sr", "Sr", "Ge", "Ge", "Ge", "Ge", "Ge", "Ge", "Ge", "Ge", "Sr", "Sr", "Sr", "Sr"], "cartesian_positions_angstrom": [[2.487, 2.433, -13.372], [9.557, 6.318, -13.369], [6.082, 3.969, -13.239], [8.035, 0.593, -13.237], [3.393, 5.547, -12.945], [5.727, 6.889, -12.571], [4.972, 1.076, -12.398], [9.117, 3.47, -12.363], [12.425, 5.381, -10.4], [6.187, 5.507, -10.287], [4.758, 7.983, -10.29], [7.81, 2.716, -10.281], [6.163, 0.026, -10.266], [4.656, 2.633, -10.27], [3.195, 0.052, -10.244], [10.759, 2.719, -10.165], [9.286, 5.268, -10.17], [7.805, 0.868, -9.81], [6.206, 3.636, -9.81], [10.838, 6.262, -9.763], [3.078, 3.566, -9.763], [1.598, 0.905, -9.702], [7.795, 6.311, -9.702], [4.61, 6.247, -9.604], [4.684, 0.911, -9.514], [9.276, 3.562, -9.455], [7.776, 0.885, -7.797], [6.208, 3.602, -7.798], [10.871, 6.27, -7.784], [3.101, 3.589, -7.784], [1.568, 0.895, -7.746], [7.771, 6.29, -7.747], [4.641, 6.266, -7.732], [4.669, 0.903, -7.66], [9.306, 3.58, -7.612], [0.005, 0.009, -7.197], [6.221, 5.379, -7.197], [12.403, 5.367, -7.185], [10.901, 8.054, -7.189], [4.661, 2.723, -7.189], [7.724, 2.665, -7.183], [9.319, 5.403, -7.161], [1.574, 2.678, -7.161], [7.761, 8.066, -7.155], [0.0, 0.003, -5.271], [10.885, 2.684, -5.25], [12.417, 5.375, -5.269], [7.761, 8.066, -5.248], [4.661, 2.706, -5.267], [6.215, 5.378, -5.271], [10.886, 8.062, -5.267], [7.745, 2.678, -5.261], [9.32, 5.394, -5.25], [7.768, 0.892, -4.686], [9.312, 3.582, -4.712], [10.873, 6.277, -4.682], [1.55, 0.893, -4.684], [3.108, 3.588, -4.682], [4.658, 6.275, -4.705], [4.666, 0.9, -4.708], [6.21, 3.59, -4.686], [7.761, 6.275, -4.684], [7.765, 0.897, -2.781], [9.318, 3.586, -2.781], [10.871, 6.276, -2.781], [1.553, 0.897, -2.781], [3.106, 3.586, -2.781], [4.659, 6.276, -2.781], [4.659, 0.897, -2.781], [6.212, 3.586, -2.781], [7.765, 6.276, -2.781], [0.0, 0.0, -2.193], [10.871, 2.69, -2.193], [12.424, 5.38, -2.193], [7.765, 8.069, -2.193], [4.659, 2.69, -2.193], [6.212, 5.38, -2.193], [10.871, 8.069, -2.193], [7.765, 2.69, -2.193], [9.318, 5.38, -2.193], [0.0, 0.0, -0.294], [10.871, 2.69, -0.294], [12.424, 5.38, -0.294], [7.765, 8.069, -0.294], [4.659, 2.69, -0.294], [6.212, 5.38, -0.294], [10.871, 8.069, -0.294], [7.765, 2.69, -0.294], [9.318, 5.38, -0.294], [7.765, 0.897, 0.294], [9.318, 3.586, 0.294], [10.871, 6.276, 0.294], [1.553, 0.897, 0.294], [3.106, 3.586, 0.294], [4.659, 6.276, 0.294], [4.659, 0.897, 0.294], [6.212, 3.586, 0.294], [7.765, 6.276, 0.294], [7.765, 0.897, 2.193], [9.318, 3.586, 2.193], [10.871, 6.276, 2.193], [1.553, 0.897, 2.193], [3.106, 3.586, 2.193], [4.659, 6.276, 2.193], [4.659, 0.897, 2.193], [6.212, 3.586, 2.193], [7.765, 6.276, 2.193], [0.0, 0.0, 2.781], [10.871, 2.69, 2.781], [12.424, 5.38, 2.781], [7.765, 8.069, 2.781], [4.659, 2.69, 2.781], [6.212, 5.38, 2.781], [10.871, 8.069, 2.781], [7.765, 2.69, 2.781], [9.318, 5.38, 2.781], [-0.001, 0.002, 4.679], [10.87, 2.691, 4.679], [12.424, 5.38, 4.674], [7.767, 8.072, 4.678], [4.66, 2.69, 4.674], [6.211, 5.379, 4.68], [10.874, 8.071, 4.679], [7.766, 2.689, 4.679], [9.322, 5.38, 4.679], [7.763, 0.896, 5.286], [9.316, 3.587, 5.275], [10.877, 6.279, 5.281], [1.553, 0.896, 5.274], [3.108, 3.588, 5.275], [4.654, 6.278, 5.274], [4.664, 0.9, 5.28], [6.21, 3.582, 5.274], [7.766, 6.277, 5.263], [1.557, 0.898, 7.168], [7.77, 6.28, 7.151], [4.648, 6.28, 7.165], [10.881, 6.279, 7.176], [4.666, 0.906, 7.175], [3.104, 3.588, 7.165], [9.319, 3.59, 7.169], [7.761, 0.896, 7.184], [6.208, 3.575, 7.165], [3.119, 0.003, 7.743], [6.206, 5.376, 7.718], [9.317, 0.001, 7.772], [3.11, 5.37, 7.796], [10.874, 2.692, 7.75], [9.325, 5.391, 7.742], [4.65, 2.699, 7.794], [10.867, 8.068, 7.8], [7.765, 2.689, 7.772], [7.785, 8.036, 9.626], [6.192, 5.366, 9.58], [0.053, 0.024, 9.664], [3.13, 5.329, 9.696], [1.533, 2.678, 9.637], [9.298, 5.413, 9.625], [10.839, 8.051, 9.696], [4.625, 2.734, 9.693], [7.812, 2.721, 9.664], [1.594, 0.892, 10.253], [4.683, 6.277, 10.323], [7.745, 6.265, 10.223], [3.048, 3.553, 10.412], [9.334, 3.624, 10.25], [4.658, 0.933, 10.373], [6.223, 3.605, 10.32], [7.755, 0.89, 10.365], [10.902, 6.256, 10.373], [6.342, 1.993, 12.125], [10.476, 4.526, 12.168], [12.663, 7.192, 12.126], [6.752, 5.709, 12.358], [2.948, 1.432, 12.169], [9.049, 7.009, 14.405], [8.423, 3.976, 15.991], [6.098, 8.009, 15.995], [11.898, 6.013, 16.056], [4.937, 1.929, 16.058], [5.5, 4.977, 16.931], [9.004, 7.015, 17.009], [7.869, 0.965, 16.998], [2.011, 2.972, 16.972], [3.775, 3.973, 18.563], [7.246, 5.97, 18.508], [10.78, 8.011, 18.546], [9.598, 1.954, 18.589], [4.36, 6.994, 19.326], [3.176, 0.953, 19.338], [6.68, 2.97, 19.325], [10.174, 4.97, 19.34], [3.77, 3.968, 21.994], [7.241, 5.97, 21.987], [10.752, 7.998, 21.955], [9.601, 1.954, 21.984], [4.344, 7.0, 22.767], [3.191, 0.922, 22.765], [6.682, 2.949, 22.767], [10.161, 4.989, 22.766], [11.909, 6.023, 24.371], [6.09, 7.986, 24.388], [4.958, 1.92, 24.37], [8.411, 3.967, 24.389], [7.873, 0.959, 25.167], [2.082, 2.995, 25.197], [5.426, 4.925, 25.334], [8.969, 6.97, 25.147]]}, "structure_relaxed_in_r2scan": {"lattice_angstrom": [[9.318, 0.0, 0.0], [4.659, 8.069, 0.0], [-0.942, -2.336, 41.135]], "species": ["Sr", "Sr", "Sr", "Sr", "Ge", "Ge", "Ge", "Ge", "Al", "Al", "Al", "Al", "Al", "Al", "Al", "Al", "Al", "N", "N", "N", "N", "N", "N", "N", "N", "N", "Al", "Al", "Al", "Al", "Al", "Al", "Al", "Al", "Al", "N", "N", "N", "N", "N", "N", "N", "N", "N", "Al", "Al", "Al", "Al", "Al", "Al", "Al", "Al", "Al", "N", "N", "N", "N", "N", "N", "N", "N", "N", "Al", "Al", "Al", "Al", "Al", "Al", "Al", "Al", "Al", "N", "N", "N", "N", "N", "N", "N", "N", "N", "Al", "Al", "Al", "Al", "Al", "Al", "Al", "Al", "Al", "N", "N", "N", "N", "N", "N", "N", "N", "N", "Al", "Al", "Al", "Al", "Al", "Al", "Al", "Al", "Al", "N", "N", "N", "N", "N", "N", "N", "N", "N", "Al", "Al", "Al", "Al", "Al", "Al", "Al", "Al", "Al", "N", "N", "N", "N", "N", "N", "N", "N", "N", "Al", "Al", "Al", "Al", "Al", "Al", "Al", "Al", "Al", "N", "N", "N", "N", "N", "N", "N", "N", "N", "Al", "Al", "Al", "Al", "Al", "Al", "Al", "Al", "Al", "N", "N", "N", "N", "N", "N", "N", "N", "N", "Sr", "Sr", "Sr", "Sr", "Sr", "Ge", "Sr", "Sr", "Sr", "Sr", "Ge", "Ge", "Ge", "Ge", "Ge", "Ge", "Ge", "Ge", "Sr", "Sr", "Sr", "Sr", "Sr", "Sr", "Sr", "Sr", "Ge", "Ge", "Ge", "Ge", "Ge", "Ge", "Ge", "Ge", "Sr", "Sr", "Sr", "Sr"], "cartesian_positions_angstrom": [[2.476, 2.381, -13.445], [9.511, 6.334, -13.445], [6.086, 3.978, -13.333], [8.041, 0.592, -13.332], [3.402, 5.551, -12.884], [5.781, 6.924, -12.564], [5.004, 1.096, -12.413], [9.126, 3.476, -12.374], [12.432, 5.384, -10.38], [6.191, 5.506, -10.304], [4.758, 7.988, -10.304], [7.811, 2.716, -10.295], [6.155, 0.027, -10.281], [4.654, 2.627, -10.281], [3.19, 0.049, -10.251], [10.762, 2.723, -10.18], [9.292, 5.269, -10.18], [7.803, 0.867, -9.8], [6.205, 3.634, -9.8], [10.839, 6.262, -9.744], [3.078, 3.566, -9.744], [1.594, 0.911, -9.693], [7.798, 6.305, -9.693], [4.621, 6.255, -9.602], [4.677, 0.907, -9.512], [9.28, 3.564, -9.457], [7.776, 0.885, -7.814], [6.208, 3.602, -7.814], [10.868, 6.272, -7.792], [3.101, 3.587, -7.792], [1.568, 0.898, -7.756], [7.774, 6.289, -7.756], [4.645, 6.268, -7.74], [4.669, 0.902, -7.67], [9.305, 3.579, -7.624], [0.005, 0.01, -7.191], [6.223, 5.379, -7.191], [12.405, 5.369, -7.182], [10.9, 8.056, -7.182], [4.662, 2.722, -7.182], [7.724, 2.666, -7.178], [9.319, 5.4, -7.153], [1.571, 2.68, -7.153], [7.76, 8.066, -7.15], [-0.001, 0.004, -5.276], [10.883, 2.684, -5.254], [12.416, 5.375, -5.274], [7.76, 8.066, -5.253], [4.661, 2.707, -5.271], [6.215, 5.377, -5.276], [10.887, 8.062, -5.271], [7.743, 2.677, -5.267], [9.319, 5.393, -5.254], [7.768, 0.893, -4.682], [9.312, 3.583, -4.705], [10.874, 6.277, -4.679], [1.551, 0.894, -4.68], [3.108, 3.589, -4.679], [4.658, 6.276, -4.702], [4.666, 0.901, -4.704], [6.211, 3.591, -4.682], [7.761, 6.276, -4.68], [7.765, 0.897, -2.781], [9.318, 3.586, -2.781], [10.871, 6.276, -2.781], [1.553, 0.897, -2.781], [3.106, 3.586, -2.781], [4.659, 6.276, -2.781], [4.659, 0.897, -2.781], [6.212, 3.586, -2.781], [7.765, 6.276, -2.781], [0.0, 0.0, -2.193], [10.871, 2.69, -2.193], [12.424, 5.38, -2.193], [7.765, 8.069, -2.193], [4.659, 2.69, -2.193], [6.212, 5.38, -2.193], [10.871, 8.069, -2.193], [7.765, 2.69, -2.193], [9.318, 5.38, -2.193], [0.0, 0.0, -0.294], [10.871, 2.69, -0.294], [12.424, 5.38, -0.294], [7.765, 8.069, -0.294], [4.659, 2.69, -0.294], [6.212, 5.38, -0.294], [10.871, 8.069, -0.294], [7.765, 2.69, -0.294], [9.318, 5.38, -0.294], [7.765, 0.897, 0.294], [9.318, 3.586, 0.294], [10.871, 6.276, 0.294], [1.553, 0.897, 0.294], [3.106, 3.586, 0.294], [4.659, 6.276, 0.294], [4.659, 0.897, 0.294], [6.212, 3.586, 0.294], [7.765, 6.276, 0.294], [7.765, 0.897, 2.193], [9.318, 3.586, 2.193], [10.871, 6.276, 2.193], [1.553, 0.897, 2.193], [3.106, 3.586, 2.193], [4.659, 6.276, 2.193], [4.659, 0.897, 2.193], [6.212, 3.586, 2.193], [7.765, 6.276, 2.193], [0.0, 0.0, 2.781], [10.871, 2.69, 2.781], [12.424, 5.38, 2.781], [7.765, 8.069, 2.781], [4.659, 2.69, 2.781], [6.212, 5.38, 2.781], [10.871, 8.069, 2.781], [7.765, 2.69, 2.781], [9.318, 5.38, 2.781], [-0.006, -0.002, 4.69], [10.865, 2.686, 4.691], [12.419, 5.378, 4.684], [7.762, 8.068, 4.689], [4.655, 2.687, 4.684], [6.205, 5.376, 4.69], [10.868, 8.067, 4.688], [7.76, 2.685, 4.69], [9.316, 5.377, 4.689], [7.757, 0.892, 5.276], [9.311, 3.584, 5.266], [10.871, 6.275, 5.272], [1.548, 0.891, 5.266], [3.103, 3.585, 5.264], [4.649, 6.274, 5.267], [4.658, 0.897, 5.272], [6.206, 3.579, 5.267], [7.76, 6.273, 5.257], [1.546, 0.889, 7.178], [7.759, 6.272, 7.16], [4.639, 6.272, 7.175], [10.87, 6.272, 7.182], [4.655, 0.898, 7.182], [3.097, 3.581, 7.17], [9.308, 3.584, 7.177], [7.751, 0.888, 7.19], [6.199, 3.57, 7.174], [3.109, -0.007, 7.732], [6.197, 5.37, 7.714], [9.305, -0.006, 7.757], [3.098, 5.364, 7.778], [10.864, 2.685, 7.729], [9.314, 5.384, 7.732], [4.642, 2.691, 7.777], [10.856, 8.06, 7.785], [7.754, 2.681, 7.756], [7.768, 8.024, 9.632], [6.18, 5.361, 9.596], [0.03, 0.013, 9.667], [3.111, 5.324, 9.698], [1.519, 2.669, 9.632], [9.28, 5.404, 9.632], [10.822, 8.041, 9.7], [4.614, 2.722, 9.697], [7.791, 2.708, 9.666], [1.575, 0.885, 10.217], [4.663, 6.27, 10.299], [7.729, 6.255, 10.222], [3.035, 3.545, 10.364], [9.319, 3.61, 10.216], [4.638, 0.922, 10.345], [6.209, 3.592, 10.298], [7.737, 0.88, 10.336], [10.882, 6.245, 10.345], [6.34, 1.987, 12.16], [10.43, 4.508, 12.193], [12.652, 7.185, 12.159], [6.706, 5.669, 12.414], [2.91, 1.4, 12.192], [9.172, 7.086, 14.316], [8.487, 4.019, 15.914], [6.165, 8.04, 15.913], [11.987, 6.044, 15.97], [5.01, 1.988, 15.969], [5.589, 5.024, 16.9], [9.081, 7.052, 16.933], [7.916, 0.988, 16.922], [2.081, 3.002, 16.876], [3.839, 4.014, 18.499], [7.331, 6.027, 18.485], [10.826, 8.045, 18.507], [9.657, 1.993, 18.513], [4.42, 7.035, 19.226], [3.24, 0.992, 19.24], [6.746, 3.004, 19.226], [10.24, 5.005, 19.241], [3.817, 4.002, 21.883], [7.303, 6.014, 21.856], [10.797, 8.031, 21.845], [9.65, 1.99, 21.859], [4.396, 7.032, 22.704], [3.234, 0.96, 22.71], [6.731, 2.988, 22.704], [10.21, 5.017, 22.71], [11.964, 6.039, 24.327], [6.135, 8.023, 24.329], [4.996, 1.968, 24.328], [8.46, 3.997, 24.329], [7.924, 0.993, 25.056], [2.125, 3.024, 25.113], [5.498, 4.972, 25.192], [9.016, 7.002, 25.048]]}}], "notes_on_the_results": {"notes": ["the search could add or remove atoms at the chemical potentials given, as if from a reservoir, and the interface energy includes what that gained; had the two crystals been their only source, with pure elements left over, the same cells would give 1.88 J/m², or less if those elements reacted in turn"]}, "run_times": ["structure search with the learned potential PET-MAD (208 atoms): 703 s on 16 vCPUs (AMD EPYC).", "r²SCAN relaxation in our DFT code (208 atoms): 512 s on 16 vCPUs (Intel Xeon).", "r²SCAN single point in our DFT code (208 atoms): 1,206 s on 16 vCPUs (Intel Xeon)."]}